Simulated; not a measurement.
{"formula": "RbTl2CuCl5", "space_group": "I422", "property": "orbital make-up of the electronic states", "method": {"name": "r²SCAN+U+rVV10 (U = 3 eV on Cu), with Löwdin's projections of the states", "program": "our DFT code", "known_error": "In our tests on eleven compounds of Cr to Ni, VASP's U, which acts on other orbitals than our DFT code's, gave the d states 1 to 9 points more of the valence edge, in one made the lowest empty state another band's, and moved the d states' centre up by up to 0.4 eV and the anion's p down by up to 0.6 in the five where those were compared, while another choice of orbitals often changes a share by 10 to 60% of itself."}, "notes": ["Our DFT code projects the states on free atoms' orbitals, made orthogonal by Löwdin's method, and our own script averages over energy, so counts and shares are approximate.", "A shell's centre is the mean energy of the middle 80% of its filled states, over all its element's atoms, and its marks are the means around their 10% and 90% points. Its count includes its share of the bonds, so a formally empty shell has one too.", "Energies are from the valence-band top, and states are counted down to −12 eV, or −17 for Rb 4p, Tl 6s, Tl 6p and Cl 3p. A shell may have gaps between its marks, so its centre is a mean and needn't be a level. Weight in a distant band can pull a mark far out, and the centre too.", "The U lowers the filled states of the shell that it acts on and raises the empty ones, so these figures depend on its size.", "The shares of the highest filled and the lowest empty state are means over any states that are degenerate with them. Those within 0.3 eV can differ, since a flatter band nearby can outweigh that state.", "The rest of the states lies in shells that aren't named, such as most elements' outer s, or in no orbital, as between the atoms. Most metals' empty p shells aren't projected on, so their neighbours' counts and shares take in part of that weight.", "These states are calculated without spin–orbit coupling, which would split Rb 4p and Tl 6p.", "The remaining notes are on the crystal's structure and ground state.", "In our tests on five chlorides and bromides, the gap in r²SCAN with a U was up to 1.5 eV too narrow.", "r²SCAN+U+rVV10 can choose the wrong magnetic order, or give one to a crystal that really has none.", "Where Cu is beyond divalent, the gap and the moments can be false: r²SCAN with a U gave both to LaCuO₃, whose films are paramagnetic metals (Wang et al., arXiv:2504.07369, 2025).", "With a U, an order of the d orbitals can distort a crystal far more than it really does."], "caution": "The crystal's structure or ground state is in some doubt; see the notes after the results.", "values": {"filled_shells": {"Rb 4p": {"electrons_per_atom": 6.0, "centre_eV": -9.33, "lower_mark_eV": -9.6, "upper_mark_eV": -9.1}, "Tl 6s": {"electrons_per_atom": 1.9, "centre_eV": -3.12, "lower_mark_eV": -5.1, "upper_mark_eV": -0.3}, "Tl 6p": {"electrons_per_atom": 0.8, "centre_eV": null, "lower_mark_eV": null, "upper_mark_eV": -1.3}, "Cu 3d": {"electrons_per_atom": 9.4, "centre_eV": -3.76, "lower_mark_eV": -5.1, "upper_mark_eV": -1.5}, "Cl 3p": {"electrons_per_atom": 5.5, "centre_eV": -2.13, "lower_mark_eV": -4.4, "upper_mark_eV": -0.8}}, "shares_within_0.3_eV_of_the_valence_band_top_percent": {"Cl 3p": 63, "Tl 6s": 30, "Cu 3d": 4, "Tl 6p": 2, "the rest": 1}, "shares_within_0.3_eV_of_the_conduction_band_bottom_percent": {"Cu 3d": 51, "Cl 3p": 39, "Tl 6s": 5, "Tl 6p": 2, "the rest": 2}, "shares_of_the_highest_filled_state_percent": {"Cl 3p": 61, "Tl 6s": 35, "Cu 3d": 2, "Tl 6p": 1, "the rest": 1}, "shares_of_the_lowest_empty_state_percent": {"Cu 3d": 54, "Cl 3p": 37, "Tl 6s": 4, "Tl 6p": 3, "the rest": 2}}, "structure": {"cell": {"a": 8.278, "c": 14.461}, "sites": [["Rb", "2a", 0, 0, 0], ["Rb", "2b", 0, 0, 0.5], ["Tl", "8j", 0.1627, 0.6627, 0.25], ["Cu", "4c", 0, 0.5, 0], ["Cl", "4e", 0, 0, 0.2325], ["Cl", "16k", 0.1307, 0.3374, 0.4006]], "relaxed_in": "r²SCAN+U+rVV10 (U = 3 eV on Cu)", "starting_structure": "a calculated one from the Alexandria database"}, "ground_state": {"method": "r²SCAN+U+rVV10", "program": "our DFT code", "energy_above_hull_meV_per_atom": 18, "magnetic_order": "antiferromagnetic"}, "notes_on_the_results": {"notes": ["Part of Tl 6p lies far down, among the s bands, which pull its lower mark down to −14.7 eV, and can pull its centre too, which comes out at −5.14 eV, so neither is given as a value.", "The highest energy at which Rb 4p holds most of the states is −9.10 eV, and the next band begins 3.45 eV above that.", "The remaining notes are on the crystal's structure and ground state.", "The crystal's relaxation began in space group I4/mcm with 18 atoms in the primitive cell, and didn't keep that symmetry.", "The electrons with a U may settle in several states, and this is the lowest that a search found in this cell.", "The ground state's band edges weren't searched for again with spin–orbit coupling, so its gap with that may be too wide."]}, "run_times": {"this_property": ["Our DFT code, r²SCAN+U+rVV10 single point with density of states (36 atoms, 48 k-points, 180-point k-mesh for the density of states, spin-polarised): 6.0 min on 16 vCPUs (Intel Xeon)."]}}